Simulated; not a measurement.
{"formula": "La2Pt", "space_group": "Cmc2_1", "property": "orbital make-up of the electronic states", "method": {"name": "r²SCAN, with Löwdin's projections of the states", "program": "our DFT code", "known_error": "In our tests on 61 crystals, our DFT code and VASP agreed within 0.05 eV on a centre and 1 point on a share nine times in ten, but another choice of orbitals often changes a share by 10 to 60% of itself, and typically moves a centre by 0.1 eV, or by 0.3 for an early metal's d and 0.7 for a metal's p."}, "notes": ["Our DFT code projects the states on free atoms' orbitals, made orthogonal by Löwdin's method, and our own script averages over energy, so counts and shares are approximate.", "A shell's centre is the mean energy of the middle 80% of its filled states, over all its element's atoms, and its marks are the means around their 10% and 90% points. Its count includes its share of the bonds, so a formally empty shell has one too.", "Energies are from the Fermi level, and states are counted down to −12 eV, or −17 for La 5d. A shell may have gaps between its marks, so its centre is a mean and needn't be a level. Weight in a distant band can pull a mark far out, and the centre too.", "Densities of states are of both spins, and are converged to about 5%, except beside narrow peaks and in dips. Those at the Fermi level are averaged over about 0.1 eV, so beside a steep edge they take in its tail.", "The rest of the states lies in shells that aren't named, such as most elements' outer s, or in no orbital, as between the atoms. Most metals' empty p shells aren't projected on, so their neighbours' counts and shares take in part of that weight.", "The d shell of La is wide enough to take in part of the neighbours' states, so its weight in the filled states and at the Fermi level can be too high.", "The f shell of La is empty in the free atom, so its count is mixed in from other states, and its weight in the filled states and at the Fermi level depends much on the projection.", "These states are calculated without spin–orbit coupling, which would split Pt 5d."], "caution": "The crystal's structure or ground state is in some doubt; see the notes after the results.", "structure": {"cell": {"a": 3.995, "b": 12.662, "c": 7.151}, "sites": [["La", "4a", 0, 0.0127, 0], ["La", "4a", 0, 0.2836, 0.2066], ["Pt", "4a", 0, 0.384, 0.7767]], "relaxed_in": "r²SCAN", "starting_structure": "a calculated one from the Alexandria database"}, "values": {"filled_shells": {"La 5d": {"electrons_per_atom": 2.2, "centre_eV": -1.79, "lower_mark_eV": -4.1, "upper_mark_eV": -0.2}, "La 4f": {"electrons_per_atom": 0.2, "centre_eV": -1.98, "lower_mark_eV": -3.8, "upper_mark_eV": -0.1}, "Pt 5d": {"electrons_per_atom": 8.9, "centre_eV": -3.54, "lower_mark_eV": -4.0, "upper_mark_eV": -3.1}}, "states_at_the_fermi_level_per_eV_per_atom": 1.11, "mean_states_per_eV_per_atom_in_ranges_from_the_fermi_level": {"−1.5 to 0 eV": 0.84, "−0.3 to 0 eV": 0.99, "0 to 0.3 eV": 0.88, "0 to 1.5 eV": 1.27}, "shares_at_the_fermi_level_percent": {"La 5d": 72, "La 4f": 8, "Pt 5d": 5, "the rest": 16}, "states_at_the_fermi_level_per_eV_per_atom_of_its_element": {"La 5d": 1.19, "La 4f": 0.13, "Pt 5d": 0.17}}, "ground_state": {"method": "r²SCAN", "program": "our DFT code", "energy_above_hull_meV_per_atom": 37, "magnetic_order": "none"}, "notes_on_the_results": {"notes": ["Within 1.5 eV of the Fermi level the density of states, per eV and atom and averaged over about 0.1 eV, is highest (2.05) at the upper end of that range. Within 1.5 eV of the Fermi level it is lowest (0.34) at the lower end of that range.", "The remaining notes are on the crystal's structure and ground state.", "Another structure of this formula, one built by analogy with a form of Gd₂Pt, in space group Pnma, lies 21 meV per atom below the crystal."]}, "run_times": {"this_property": ["Our DFT code, r²SCAN single point with density of states (6 atoms, 405 k-points, 2,601-point k-mesh for the density of states): 41 s on 16 vCPUs (AMD EPYC)."]}}